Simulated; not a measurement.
{"material": "amorphous Hf₅₇Si₂₇Al₁₁Zr₅ oxide", "family": "amorphous high-κ oxides", "design": {"base": "Hf", "second": "Si", "second_percent": 27, "third": "Al", "third_percent": 11, "fourth": "Zr", "fourth_percent": 5, "nitrogen": 0}, "nominal_atomic_percent": {"Al": 3.74, "Hf": 19.35, "O": 66.04, "Si": 9.17, "Zr": 1.7}, "method": "The learned potential PET-MAD-S 1.6 cooled 6 melts of about 100 atoms (starting temperature 3800 to 4500 K) at 85 to 99 K/ps, with its pressure corrected to DFT's, to 45% of their starting temperature, and then to 300 K in a few ps. r²SCAN+rVV10 then relaxed each glass's atoms and volume at 0 K. Springs kept the hot anions from pairing. So fast a quench leaves more disorder than a real glass has, and the composition may really crystallise or unmix. VASP then calculated the cells in r²SCAN+rVV10 at one k-point, without spin. A cell counts as relaxed if no force is over 0.15 eV/Å. A learned potential proposes how the ions follow a strain or a field, and directions in which it slides are pinned. That can leave one cell's modulus a fifth too high. The moduli are Voigt's averages, an upper bound. Neighbours are counted within 1.32 times the cation's usual distance to its three nearest anions, and their means are over the cations. The mean bond length averages each kind of bond's median. The formation energy is from the elements' crystals and molecules, whose runs had their own cutoff and k-meshes, with no correction. The electrons' responses are plain r²SCAN's. The spectrum is of independent electrons on a finer mesh, with the empty bands raised by HSE06's shift. Tauc's line is fitted where α is 30,000 to 200,000 per cm, and no gap is given where it ends well below the cells' lowest transitions. The index is at 633 nm, from ε∞ in a finite field, with that spectrum's dispersion.", "check_against_measurements": {"summary": "Against measurements on dense films and bulk glasses of oxides and oxynitrides, this method's mean error, and its root-mean-square error in a change, were: density 1% low and 5% (45 cases); Young's modulus 18% low and 21% (29 cases); index 1% high and 3% (34 cases); dielectric constant κ 3% low and 37% (76 cases); Tauc gap 13% low and 23% (31 cases, and 1 with no value). Over amorphous materials of all sorts, they were 1% high and 2% for 50 bond lengths, and 1% high and 13% for 53 coordination numbers. No formation energy or thermal conductivity was compared.", "properties": {"density": {"bar": "met", "least_change_taken_as_resolved": "12%"}, "Young's modulus": {"bar": "missed, with an error in a change of 21% (23% among films), against a bar of 11% and 64% for predicting no change", "least_change_taken_as_resolved": "26%"}, "refractive index": {"bar": "missed, with an error in a change of 4.1% among films, against a bar of 3.5% and 19% for predicting no change", "least_change_taken_as_resolved": "7%"}, "dielectric constant κ": {"bar": "missed, with an error in a change of 37% (45% among films), against a bar of 15% and 90% for predicting no change", "least_change_taken_as_resolved": "57%"}, "Tauc gap": {"bar": "missed, with an error in a change of 23%, against a bar of 9% and 39% for predicting no change", "least_change_taken_as_resolved": "26%"}, "mean bond length": {"bar": "missed, with an error in a change of 2.7% among films, against a bar of 2% and 22% for predicting no change", "least_change_taken_as_resolved": "4%"}, "mean coordination number": {"bar": "missed, with an error in a change of 13% (15% among films), against a bar of 10% and 69% for predicting no change", "least_change_taken_as_resolved": "17%"}}}, "density_g_per_cm3": {"mean": 6.646, "standard_error": 0.067, "cells": 6}, "youngs_modulus_gpa": {"mean": 129.924, "standard_error": 3.707, "cells": 6}, "refractive_index": {"mean": 1.886, "standard_error": 0.013, "cells": 4}, "static_dielectric_constant": {"mean": 11.774, "standard_error": 0.374, "cells": 4}, "tauc_gap_ev": {"mean": 5.742, "standard_error": 0.075, "cells": 4}, "mean_coordination": {"mean": 5.468, "standard_error": 0.036, "cells": 6}, "mean_bond_length_angstrom": {"mean": 1.982, "standard_error": 0.004, "cells": 6}, "formation_energy_ev_per_atom": {"mean": -3.439, "standard_error": 0.004, "cells": 6}, "reuss_lower_bound_on_youngs_modulus_gpa": 114.091, "neighbours": {"Al": {"O": {"number": 4.773, "median_distance_angstrom": 1.822}}, "Hf": {"O": {"number": 6.224, "median_distance_angstrom": 2.101}}, "O": {"Al": {"number": 0.266, "median_distance_angstrom": 1.822}, "Hf": {"number": 1.828, "median_distance_angstrom": 2.101}, "Si": {"number": 0.562, "median_distance_angstrom": 1.631}, "Zr": {"number": 0.154, "median_distance_angstrom": 2.13}}, "Si": {"O": {"number": 4.036, "median_distance_angstrom": 1.631}}, "Zr": {"O": {"number": 6.1, "median_distance_angstrom": 2.13}}}, "spectrum": {"note": "Near and below the gap it includes the defect states that so fast a quench leaves.", "photon_energy_ev": [4.7, 5.2, 5.7, 6.2, 6.7, 7.2, 7.7, 8.2, 8.7], "epsilon_2": [0.0, 0.001, 0.032, 0.248, 0.951, 2.015, 2.939, 3.596, 3.83]}, "notes_on_the_results": {"remarks": ["HSE06's highest filled and lowest empty levels at Γ, which may be a defect's, lie 5.55, 5.55, 5.20, 5.74 eV apart in the cells. It puts the six levels on each side of the gap 1.15 eV further apart, on average, than r²SCAN does.", "Tauc's line is fitted to the cells' mean r²SCAN spectrum of independent electrons, raised by that much, where α is 30,000 to 200,000 cm⁻¹. α first reaches 10,000 cm⁻¹ at 5.90 eV and 100,000 cm⁻¹ at 6.60 eV.", "The cells' own indices are 1.872, 1.857, 1.911, 1.905, and those cells' mean density is 6.577 g/cm³."]}, "run_times": ["melt and quench on the learned potential PET-MAD-S 1.6 (with VASP's single points, to correct its pressure), 6 runs (97 to 101 atoms): 5,949 to 7,684 s each on 4 vCPUs (AMD EPYC, Intel Xeon).", "r²SCAN+rVV10 relaxation in VASP, 6 runs (97 to 101 atoms): 318 to 932 s each on 16 vCPUs (AMD EPYC, Intel Xeon).", "r²SCAN response to a field in VASP, 4 runs (100 atoms): 1,250 to 2,279 s each on 16 vCPUs (AMD EPYC).", "r²SCAN+rVV10 force constants in VASP, 4 runs (100 atoms): 507 to 831 s each on 16 vCPUs (AMD EPYC, Intel Xeon).", "r²SCAN+rVV10 elastic constants in VASP, 6 runs (97 to 101 atoms): 1,000 to 1,207 s each on 16 vCPUs (AMD EPYC).", "HSE06 levels in VASP, 4 runs (100 atoms): 198 to 226 s each on 16 vCPUs (AMD EPYC, Intel Xeon).", "r²SCAN optical spectrum in VASP, 4 runs (100 atoms): 444 to 969 s each on 16 vCPUs (AMD EPYC, Intel Xeon)."]}